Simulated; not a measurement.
{"formula": "Y2ReO5", "space_group": "I4/m", "property": "spin–orbit splittings at the band edges", "method": {"name": "r²SCAN with spin–orbit coupling", "program": "dft", "known_error": "In our tests on 11 semiconductors with no atom heavier than tellurium, r²SCAN's split-off energies were typically 5% under the measured ones (in Carrier and Wei, arXiv:cond-mat/0403409), while its gaps are usually too narrow, and its spin splittings have had only one test against measurement (Sakano et al., arXiv:1205.3005)."}, "notes": ["The bands, and so the gap, were made self-consistent with spin–orbit coupling, with no atom moved.", "The crystal has an inversion, which with time reversal keeps every level twofold, so no band's spins are split.", "Coordinates of k are in the reciprocal axes of the conventional cell.", "The remaining notes are on the crystal's structure and ground state.", "The gap in r²SCAN is typically 20 to 30% too narrow, by our tests.", "With spin–orbit coupling a gap in r²SCAN is usually too narrow, so it needn't be nearer the real one than the gap without."], "caution": "The crystal's structure or ground state is in some doubt; see the notes after the results.", "values": {"r²SCAN_gap_without_the_coupling_eV": 1.33, "r²SCAN_gap_with_the_coupling_eV": 1.18, "valence_top_at": "near k = (0, 0, 0.43)", "conduction_bottom_at": "Γ", "valence_spin_splitting_meV": 0, "valence_spin_splitting_coefficient_α_eV_Å": 0, "conduction_spin_splitting_meV": 0, "conduction_spin_splitting_coefficient_α_eV_Å": 0}, "structure": {"cell": {"a": 8.573, "c": 5.699}, "sites": [["Y", "8h", 0.1023, 0.3218, 0], ["Re", "4e", 0, 0, 0.306], ["O", "4d", 0, 0.5, 0.25], ["O", "16i", 0.0991, 0.8051, 0.2397]], "relaxed_in": "r²SCAN", "starting_structure": "a calculated one from the Open Quantum Materials Database"}, "ground_state": {"method": "r²SCAN", "program": "dft", "energy_above_hull_meV_per_atom": 13, "magnetic_order": "none"}, "notes_on_the_results": {"notes": ["Without the coupling, neither edge is a threefold level that lies clear of the other bands, so no split-off energy is given.", "The remaining notes are on the crystal's structure and ground state.", "Another structure of this formula, one from the Materials Project in space group P4/n, lies 9 meV per atom below the crystal."]}, "run_times": {"this_property": ["r²SCAN+SOC single point with band energies (16 atoms, 45 k-points, with a search for the band edges over many further k-points): 19 s on 16 vCPUs (Intel Xeon)."]}}